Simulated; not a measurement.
{"material": "amorphous Zr₇₇Nb₂₃ oxide", "family": "optical oxide films and glasses", "design": {"base": "Zr", "second": "Nb", "second_percent": 23, "third": null, "third_percent": 0, "fourth": null, "fourth_percent": 0}, "nominal_atomic_percent": {"Nb": 7.38, "O": 67.9, "Zr": 24.72}, "method": "One cell of this glass, which learned potentials quenched from the melt and DFT then relaxed. One cell's values scatter about the glass's. Springs kept the hot anions from pairing. So fast a quench leaves more disorder than a real glass has, and the composition may really crystallise or unmix. VASP then calculated the cells in r²SCAN+rVV10 at one k-point, without spin. A cell counts as relaxed if no force is over 0.15 eV/Å. A learned potential proposes how the ions follow a strain or a field, and directions in which it slides are pinned. That can leave one cell's modulus a fifth too high. The moduli are Voigt's averages, an upper bound. Neighbours are counted within 1.32 times the cation's usual distance to its three nearest anions, and their means are over the cations. The mean bond length averages each kind of bond's median. The formation energy is from the elements' crystals and molecules, whose runs had their own cutoff and k-meshes, with no correction. The electrons' responses are plain r²SCAN's. The spectrum is of independent electrons on a finer mesh, with the empty bands raised by HSE06's shift. Tauc's line is fitted where α is 30,000 to 200,000 per cm, and no gap is given where it ends well below the cells' lowest transitions. The index is at 633 nm, from ε∞ in a finite field, with that spectrum's dispersion.", "check_against_measurements": {"summary": "Against measurements on dense films and bulk glasses of oxides and oxynitrides, this method's mean error, and its root-mean-square error in a change, were: density 1% low and 5% (45 cases); Young's modulus 18% low and 21% (29 cases); index 1% high and 3% (34 cases); dielectric constant κ 3% low and 37% (76 cases); Tauc gap 13% low and 23% (31 cases, and 1 with no value). Over amorphous materials of all sorts, they were 1% high and 2% for 50 bond lengths, and 1% high and 13% for 53 coordination numbers. No formation energy or thermal conductivity was compared.", "properties": {"density": {"bar": "met", "least_change_taken_as_resolved": "12%"}, "Young's modulus": {"bar": "missed, with an error in a change of 21% (23% among films), against a bar of 11% and 64% for predicting no change", "least_change_taken_as_resolved": "26%"}, "refractive index": {"bar": "missed, with an error in a change of 4.1% among films, against a bar of 3.5% and 19% for predicting no change", "least_change_taken_as_resolved": "7%"}, "dielectric constant κ": {"bar": "missed, with an error in a change of 37% (45% among films), against a bar of 15% and 90% for predicting no change", "least_change_taken_as_resolved": "57%"}, "Tauc gap": {"bar": "missed, with an error in a change of 23%, against a bar of 9% and 39% for predicting no change", "least_change_taken_as_resolved": "26%"}, "mean bond length": {"bar": "missed, with an error in a change of 2.7% among films, against a bar of 2% and 22% for predicting no change", "least_change_taken_as_resolved": "4%"}, "mean coordination number": {"bar": "missed, with an error in a change of 13% (15% among films), against a bar of 10% and 69% for predicting no change", "least_change_taken_as_resolved": "17%"}}}, "known_limit": "In the comparison with measurements, five of nine films with much La or Zr had a calculated κ of 1.6 to 1.8 times the measured one, though two of LaLuO₃ had a third too little. So a rise in κ that comes from adding either may not be real.", "atoms_in_the_cell": {"Nb": 6, "O": 65, "Zr": 25}, "density_g_per_cm3": 5.293, "youngs_modulus_gpa": 131.572, "mean_coordination": 6.419, "mean_bond_length_angstrom": 2.116, "formation_energy_ev_per_atom": -3.497, "static_dielectric_constant": 23.539, "refractive_index": 2.199, "tauc_gap_ev": 4.609, "bulk_modulus_gpa": 104.789, "shear_modulus_gpa": 50.968, "electronic_dielectric_constant": 4.648, "hse06_gap_between_levels_at_gamma_ev": 4.458, "failures": [], "structure_from_the_learned_potential": {"cubic_cell_side_angstrom": 10.662, "positions_angstrom": {"Nb": [[10.1, 9.714, 8.212], [5.548, 10.61, 3.123], [2.43, 2.303, 8.024], [1.607, 3.622, 0.34], [9.195, 8.676, 3.714], [9.011, 5.558, 5.541]], "O": [[0.371, 10.398, 6.764], [3.126, 3.614, 9.576], [6.548, 1.523, 10.06], [2.577, 8.402, 4.89], [4.098, 0.143, 10.578], [6.985, 0.761, 4.078], [0.458, 3.051, 1.796], [5.753, 3.368, 6.273], [5.94, 0.296, 7.419], [2.582, 8.957, 0.735], [2.978, 3.896, 6.987], [10.53, 6.071, 1.894], [10.548, 7.951, 7.793], [2.247, 5.557, 5.076], [7.978, 5.64, 1.201], [0.458, 8.496, 3.094], [10.623, 5.245, 6.674], [9.567, 10.465, 4.116], [9.957, 7.179, 4.767], [5.704, 3.852, 3.811], [1.292, 0.361, 1.997], [8.358, 9.412, 7.353], [0.607, 2.758, 7.43], [1.101, 1.955, 9.814], [5.22, 9.772, 4.914], [6.009, 9.162, 9.621], [7.594, 8.61, 4.621], [8.652, 3.76, 5.735], [8.895, 3.447, 0.242], [3.0, 3.383, 4.285], [5.85, 4.072, 0.964], [7.995, 6.412, 6.767], [9.102, 0.558, 1.211], [8.81, 6.167, 9.397], [8.686, 2.697, 3.164], [6.202, 6.272, 9.164], [8.019, 5.35, 3.71], [2.471, 0.268, 8.508], [4.438, 1.777, 8.579], [0.763, 2.097, 4.259], [7.681, 1.509, 6.33], [8.555, 8.756, 9.875], [2.914, 2.218, 1.029], [2.556, 5.011, 1.032], [4.025, 7.136, 10.17], [8.591, 8.423, 1.989], [6.075, 8.366, 6.904], [0.341, 4.39, 9.787], [4.607, 1.435, 2.695], [2.672, 0.14, 4.162], [0.434, 9.89, 9.8], [5.576, 3.875, 9.114], [0.382, 7.278, 10.321], [4.441, 6.125, 6.861], [2.191, 6.103, 8.904], [9.064, 0.78, 9.044], [3.572, 9.063, 7.183], [10.633, 4.704, 4.079], [2.492, 7.096, 2.454], [4.346, 9.171, 2.601], [5.794, 7.123, 1.611], [8.074, 3.486, 8.447], [6.431, 10.107, 1.493], [5.051, 6.317, 4.3], [2.812, 1.467, 6.36]], "Zr": [[2.263, 10.204, 6.145], [9.763, 2.664, 9.156], [2.294, 9.21, 2.883], [4.546, 7.867, 5.63], [2.527, 1.868, 3.128], [4.791, 2.478, 10.599], [4.52, 10.281, 8.574], [7.248, 2.768, 4.731], [4.189, 5.523, 8.737], [0.246, 6.129, 8.502], [4.33, 4.592, 5.3], [7.309, 4.65, 10.055], [9.399, 4.397, 2.211], [7.085, 10.174, 5.926], [10.064, 1.239, 2.804], [4.945, 8.603, 0.69], [1.977, 0.192, 10.624], [2.202, 6.934, 0.39], [1.207, 3.732, 5.515], [6.231, 5.476, 2.604], [6.436, 2.281, 7.827], [7.35, 7.713, 8.334], [9.261, 7.196, 0.528], [1.068, 6.495, 3.761], [7.782, 10.601, 10.596]]}}, "structure_relaxed_by_dft": {"cubic_cell_side_angstrom": 10.675, "positions_angstrom": {"Nb": [[10.071, 9.728, 8.236], [5.561, 10.611, 3.091], [2.424, 2.317, 8.082], [1.605, 3.634, 0.359], [9.261, 8.682, 3.721], [9.062, 5.578, 5.541]], "O": [[0.335, 10.391, 6.777], [3.13, 3.65, 9.633], [6.523, 1.479, 10.031], [2.514, 8.405, 4.887], [4.075, 0.098, 10.571], [6.977, 0.745, 4.099], [0.44, 3.042, 1.788], [5.767, 3.355, 6.291], [5.736, 0.379, 7.23], [2.538, 8.946, 0.715], [3.042, 3.907, 7.064], [10.582, 6.046, 1.871], [10.421, 7.947, 7.811], [2.306, 5.521, 5.073], [7.991, 5.639, 1.213], [0.456, 8.467, 2.993], [0.002, 5.26, 6.669], [9.642, 10.478, 4.095], [10.057, 7.2, 4.786], [5.781, 3.887, 3.84], [1.325, 0.358, 2.007], [8.279, 9.501, 7.449], [0.583, 2.819, 7.49], [1.125, 1.962, 9.83], [5.269, 9.669, 4.829], [6.01, 9.177, 9.602], [7.72, 8.616, 4.715], [8.64, 3.796, 5.745], [8.909, 3.459, 0.245], [3.073, 3.342, 4.322], [5.855, 4.079, 0.975], [8.035, 6.439, 6.767], [9.107, 0.556, 1.224], [8.815, 6.161, 9.421], [8.709, 2.704, 3.198], [6.199, 6.275, 9.167], [8.093, 5.44, 3.708], [2.472, 0.281, 8.467], [4.395, 1.791, 8.624], [0.8, 2.1, 4.237], [7.708, 1.489, 6.385], [8.567, 8.762, 9.912], [2.91, 2.218, 1.028], [2.537, 5.012, 1.087], [4.013, 7.099, 10.205], [8.581, 8.398, 2.024], [6.057, 8.376, 6.919], [0.348, 4.398, 9.805], [4.666, 1.462, 2.648], [2.756, 0.144, 4.175], [0.44, 9.904, 9.786], [5.582, 3.867, 9.141], [0.368, 7.3, 10.324], [4.449, 6.132, 6.864], [2.178, 6.119, 8.904], [9.081, 0.784, 9.077], [3.552, 9.106, 7.154], [0.003, 4.698, 4.1], [2.535, 7.112, 2.465], [4.319, 9.233, 2.523], [5.815, 7.156, 1.613], [8.071, 3.484, 8.467], [6.455, 10.105, 1.486], [5.068, 6.335, 4.303], [2.585, 1.581, 6.322]], "Zr": [[2.228, 10.257, 6.147], [9.778, 2.68, 9.154], [2.29, 9.215, 2.893], [4.517, 7.857, 5.643], [2.578, 1.864, 3.128], [4.805, 2.5, 10.654], [4.529, 10.29, 8.558], [7.266, 2.735, 4.769], [4.175, 5.506, 8.741], [0.228, 6.136, 8.514], [4.367, 4.596, 5.311], [7.324, 4.665, 10.064], [9.424, 4.404, 2.227], [7.062, 10.169, 5.942], [10.098, 1.255, 2.798], [4.936, 8.592, 0.653], [1.978, 0.171, 10.642], [2.174, 6.935, 0.411], [1.256, 3.687, 5.541], [6.269, 5.515, 2.628], [6.418, 2.276, 7.849], [7.367, 7.704, 8.333], [9.268, 7.206, 0.549], [1.111, 6.485, 3.775], [7.796, 10.606, 10.607]]}}, "run_times": ["melt and quench on the learned potential PET-MAD-S 1.6 (with VASP's single points, to correct its pressure), 6 runs (96 to 103 atoms): 3,291 to 3,899 s each on 4 vCPUs (Intel Xeon).", "r²SCAN+rVV10 relaxation in VASP, 6 runs (96 to 103 atoms): 432 to 1,715 s each on 16 vCPUs (AMD EPYC, Intel Xeon).", "r²SCAN response to a field in VASP, 4 runs (96 to 103 atoms): 1,439 to 2,934 s each on 16 vCPUs (AMD EPYC, Intel Xeon).", "r²SCAN+rVV10 force constants in VASP, 4 runs (96 to 103 atoms): 438 to 722 s each on 16 vCPUs (AMD EPYC, Intel Xeon).", "r²SCAN+rVV10 elastic constants in VASP, 6 runs (96 to 103 atoms): 665 to 2,052 s each on 16 vCPUs (AMD EPYC, Intel Xeon).", "HSE06 levels in VASP, 4 runs (96 to 103 atoms): 177 to 449 s each on 16 vCPUs (AMD EPYC, Intel Xeon).", "r²SCAN optical spectrum in VASP, 4 runs (96 to 103 atoms): 866 to 1,188 s each on 16 vCPUs (AMD EPYC)."]}